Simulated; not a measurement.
{"formula": "ScRhGa", "space_group": "P-62m", "property": "electric field gradients and quadrupole couplings", "method": {"name": "r²SCAN", "program": "dft", "known_error": "In our tests on 74 crystals, 83 quadrupole couplings of various elements lay typically 10% from the measured ones, and within 25% four times in five, though small ones can be far off."}, "notes": ["The gradients are for atoms at rest. Vzz is the tensor's principal value of largest size. A coupling is the size of eQVzz/h, for the isotope's tabulated quadrupole moment Q (Stone, IAEA, INDC(NDS)-0833, 2021). A site's number counts its element's sites in the structure's order."], "caution": "Some of these results are doubtful; see the notes after them.", "values": {"sites": {"Sc": {"Vzz_1e21_V_per_m2": -0.87, "asymmetry": 0.98, "isotope": "45Sc", "quadrupole_coupling_size_MHz": 4.62, "highest_NQR_line_MHz": 0.887}, "Rh1": {"Vzz_1e21_V_per_m2": 7.23, "asymmetry": 0.0}, "Rh2": {"Vzz_1e21_V_per_m2": 11.2, "asymmetry": 0.0}, "Ga": {"Vzz_1e21_V_per_m2": -1.86, "asymmetry": 0.75, "Vzz_axis": "at right angles to c", "isotope": "69Ga", "quadrupole_coupling_size_MHz": 7.69, "highest_NQR_line_MHz": 4.19}}}, "structure": {"cell": {"a": 7.005, "c": 3.549}, "sites": [["Sc", "3f", 0.4026, 0, 0], ["Rh", "1a", 0, 0, 0], ["Rh", "2d", "1/3", "2/3", 0.5], ["Ga", "3g", 0.7372, 0, 0.5]], "relaxed_in": "r²SCAN", "starting_structure": "a calculated one from the Alexandria database"}, "ground_state": {"method": "r²SCAN", "program": "dft", "energy_above_hull_meV_per_atom": 41, "magnetic_order": "none"}, "notes_on_the_results": {"notes": ["By Löwdin's projections, Ga's p orbital along the axis of Vzz holds 0.79 electrons, and the two across it 0.80 each on average. These counts move charge from anions to cations, so they compare only between sites with like neighbours, and to about 0.03 electron. In our tests an imbalance of under 0.2 electron followed the gradient poorly.", "At Sc, Rh1 and Rh2, a coarser mesh of k-points may change the gradient by up to a quarter, or by 0.04 × 10²¹ V/m² where it is small.", "Where the asymmetry is near 1, Vzz's sign and axis say little.", "The remaining notes are on the crystal's structure and ground state.", "Another structure of this formula, one built by analogy with a form of YRhGa, in space group Pnma, lies 22 meV per atom below the crystal."]}, "run_times": {"this_property": ["r²SCAN single point with electric field gradients (9 atoms, 3,312 k-points): 22 s on 16 vCPUs (AMD EPYC).", "r²SCAN single point with electric field gradients (9 atoms, 1,458 k-points): 34 s on 4 vCPUs (AMD EPYC).", "r²SCAN single point (9 atoms, 686 k-points): 33 s on 4 vCPUs (AMD EPYC).", "Together these used 10 vCPU-minutes."]}}